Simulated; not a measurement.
{"formula": "Cs2ZnGeCl6", "space_group": "Fm-3m", "property": "effective masses", "method": {"name": "r²SCAN+rVV10 without spin–orbit coupling or phonons, as the bare bands' conductivity masses, averaged over each edge's carriers at 300 K", "program": "The DFT code and BoltzTraP2 26.3.1", "known_error": "In our tests against HSE06 with spin–orbit coupling, r²SCAN's mean masses were 8% off for the electrons of 12 semiconductors and 13% off for the holes of nine, which were mostly too light."}, "notes": ["The distance to the next band is the least at one k-point, among the states within 0.1 eV of the edge.", "The remaining notes are on the crystal's structure and ground state.", "The gap of a halide in r²SCAN+rVV10 is typically 25 to 35% too narrow, by our tests."], "values": {"electron_mass_mₑ": 0.32, "electron_density_of_states_mass_mₑ": 0.8, "effective_density_of_conduction_states_at_300_K_per_cm3": 1.8e+19, "conduction_bottom_at": "L", "distance_to_the_next_conduction_band_eV": 2.48, "hole_mass_mₑ": 0.68, "hole_density_of_states_mass_mₑ": 2.4, "effective_density_of_valence_states_at_300_K_per_cm3": 9.5e+19, "valence_top_at": "X", "distance_to_the_next_valence_band_eV": 1.23}, "structure": {"cell": {"a": 10.215}, "sites": [["Cs", "8c", 0.25, 0.25, 0.25], ["Zn", "4a", 0, 0, 0], ["Ge", "4b", 0.5, 0.5, 0.5], ["Cl", "24e", 0.2417, 0, 0]], "relaxed_in": "r²SCAN+rVV10", "starting_structure": "a calculated one from the Alexandria database"}, "ground_state": {"method": "r²SCAN+rVV10", "program": "dft", "energy_above_hull_meV_per_atom": 34, "magnetic_order": "none"}, "run_times": {"this_property": ["r²SCAN+rVV10 single point with band energies (10 atoms, 4×4×4 k-mesh, bands at 16 k-points): 8 s on 4 vCPUs (Intel Xeon).", "r²SCAN+rVV10 single point with band energies, 5 runs (10 atoms, 4×4×4 k-mesh): from 6 s (bands at 77 k-points) to 21 s (bands at 201 k-points) on 16 vCPUs (Intel Xeon), summing to 64 s.", "BoltzTraP2, band interpolation and Boltzmann transport (10 atoms, 2 bands, 427 irreducible k-points): 14 s on 4 vCPUs (AMD EPYC).", "Together these used 19 vCPU-minutes."]}}